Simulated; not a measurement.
{"formula": "C4H9Li2MoNO9", "space_group": "C2/m", "property": "spin–orbit splittings at the band edges", "method": {"name": "r²SCAN with spin–orbit coupling", "program": "dft", "known_error": "In our tests on 11 semiconductors with no atom heavier than tellurium, r²SCAN's split-off energies were typically 5% under the measured ones (in Carrier and Wei, arXiv:cond-mat/0403409), while its gaps are usually too narrow, and its spin splittings have had only one test against measurement (Sakano et al., arXiv:1205.3005)."}, "notes": ["The bands, and so the gap, were made self-consistent with spin–orbit coupling, with no atom moved.", "The crystal has an inversion, which with time reversal keeps every level twofold, so no band's spins are split.", "Coordinates of k are in the reciprocal axes of the conventional cell.", "The remaining notes are on the crystal's structure and ground state.", "In our tests on oxides, the gap in r²SCAN with a U missed measured ones by 0.5 eV on average, and was about as often too wide as too narrow."], "structure": {"cell": {"a": 12.812, "b": 14.209, "c": 5.093, "beta": 96.19}, "sites": [["Li", "4g", 0, 0.0993, 0], ["Li", "4h", 0, 0.217, 0.5], ["Mo", "4i", 0.1475, 0, 0.5429], ["C", "8j", 0.1524, 0.4129, 0.6642], ["C", "8j", 0.1569, 0.3724, 0.3907], ["O", "4i", 0.0962, 0, 0.8489], ["O", "8j", 0.0935, 0.2073, 0.8594], ["O", "8j", 0.0956, 0.0975, 0.3682], ["O", "8j", 0.0932, 0.3104, 0.3095], ["O", "8j", 0.2302, 0.4031, 0.2623], ["N", "4i", 0.2867, 0, 0.2934], ["H", "4i", 0.2498, 0, 0.1054], ["H", "8j", 0.071, 0.4209, 0.7065], ["H", "8j", 0.0997, 0.2474, 1.018], ["H", "8j", 0.161, 0.1771, 0.8516], ["H", "8j", 0.1873, 0.3599, 0.8018]], "relaxed_in": "r²SCAN+U+rVV10 (U = 2.7 eV on Mo)", "starting_structure": "a measured one from the Crystallography Open Database"}, "values": {"r²SCAN_gap_without_the_coupling_eV": 4.05, "r²SCAN_gap_with_the_coupling_eV": 4.05, "valence_top_at": "near k = (0, 0.67, 0)", "conduction_bottom_at": "Γ", "valence_spin_splitting_meV": 0, "valence_spin_splitting_coefficient_α_eV_Å": 0, "conduction_spin_splitting_meV": 0, "conduction_spin_splitting_coefficient_α_eV_Å": 0}, "ground_state": {"method": "r²SCAN+U+rVV10", "program": "dft", "energy_above_hull_meV_per_atom": 104, "magnetic_order": "none"}, "notes_on_the_results": {"notes": ["Without the coupling, neither edge is a threefold level that lies clear of the other bands, so no split-off energy is given."]}, "run_times": {"this_property": ["r²SCAN single point, 2 runs (52 atoms): 5 s (24 k-points) and 19 s (90 k-points) on 16 vCPUs.", "r²SCAN single point with band energies, 2 runs (52 atoms, 24 k-points): 8 s (bands at 31 k-points) and 26 s (bands at 79 k-points) on 16 vCPUs.", "r²SCAN+SOC single point with band energies (52 atoms, 24 k-points, with a search for the band edges over many further k-points): 42 s on 16 vCPUs (Intel Xeon).", "Together these used 27 vCPU-minutes."]}}